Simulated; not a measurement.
{"formula": "Zr2Fe5B4", "space_group": "Fmmm", "property": "plasma frequency and Fermi velocity", "method": {"name": "r²SCAN", "program": "The DFT code and BoltzTraP2 26.3.1", "known_error": "In our tests on 28 metals, its plasma frequencies missed the measured ones by 13% in the median and were mostly too high, most of all in the magnets Fe and FeSn, at 1.7 and 2.6 times the measured."}, "notes": ["BoltzTraP2 interpolated the bands from 280 irreducible k-points. The sums over the Fermi surface are at 300 K, without spin–orbit coupling. The plasma frequency is Drude's, unscreened. All electrons are taken to have one mean free path λ, which isn't calculated. Correlations that make electrons heavier are left out.", "These are the figures of the magnetic order that is given, and can change much with that order.", "The remaining notes are on the crystal's structure and ground state.", "r²SCAN puts the magnetic metals Cr, Fe and Co too low in energy beside many of their compounds, so one that has been made can seem unstable, most of all where that element is among its competing phases.", "r²SCAN can give a metal moments that are too large, or that the real one lacks, and can choose the wrong order."], "structure": {"cell": {"a": 4.877, "b": 9.182, "c": 10.817}, "sites": [["Zr", "8i", 0, 0, 0.3502], ["Fe", "4a", 0, 0, 0], ["Fe", "8e", 0.25, 0.25, 0], ["Fe", "8f", 0.25, 0.25, 0.25], ["B", "16m", 0, 0.1406, 0.1416]], "relaxed_in": "r²SCAN", "starting_structure": "a calculated one from the Alexandria database"}, "values": {"plasma_frequency_eV": 2.91, "rms_fermi_velocity_1e5_m_per_s": 2.89, "resistivity_times_mean_free_path_1e-16_ohm_m2": 17.6, "lowest_plasma_frequency_eV": 2.63, "highest_plasma_frequency_eV": 3.19, "resistivity_times_mean_free_path_along_best_axis_1e-16_ohm_m2": 15.3, "resistivity_times_mean_free_path_along_worst_axis_1e-16_ohm_m2": 22.1, "spin_polarisation_of_current_percent": 1}, "ground_state": {"method": "r²SCAN", "program": "dft", "energy_above_hull_meV_per_atom": 248, "magnetic_order": "ferrimagnetic"}, "notes_on_the_results": {"notes": ["The plasma frequency is 3.19 eV along b, 2.89 along a and 2.63 along c, with a root mean square of 2.91.", "The resistivity times λ is 15.3 × 10⁻¹⁶ Ω m² along b, 16.7 along a and 22.1 along c, with a harmonic mean of 17.6.", "The mean plasma frequency is 2.07 eV for the majority spin and 2.05 eV for the minority spin, which add in squares. In these sums the two spins have 0.22 and 0.21 states per eV and atom, with root-mean-square velocities of 2.86 and 2.93 × 10⁵ m/s. With one relaxation time, the current's spin polarisation is 1%, in favour of the majority spin."]}, "run_times": {"this_property": ["r²SCAN single point with band energies, 3 runs (11 atoms, 720 k-points, spin-polarised): from 21 s (bands at 120 k-points) to 38 s (bands at 280 k-points) on 16 vCPUs, summing to 90 s.", "BoltzTraP2, band interpolation and Boltzmann transport, 2 runs (11 atoms, 13 bands): 5 s (120 irreducible k-points) and 5 s (280 irreducible k-points) on 4 vCPUs (Intel Xeon).", "Together these used 25 vCPU-minutes."]}}